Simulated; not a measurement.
{"formula": "C18H18N4O6", "space_group": "P1", "property": "band gap", "method": {"name": "HSE06, without phonons or spin–orbit coupling, but for the values that name the coupling", "program": "dft", "known_error": ""}, "notes": ["Coordinates of k are in the reciprocal axes of the conventional cell."], "values": {"band_gap_eV": 2.5, "gap_type": "direct", "valence_top_at": "zone-boundary point k = (0.5, −0.5, 0)", "conduction_bottom_at": "zone-boundary point k = (0.5, −0.5, 0)", "least_direct_gap_eV": 2.5, "band_gap_with_spin_orbit_eV": 2.5}, "structure": {"cell": {"a": 4.641, "b": 5.562, "c": 16.403, "alpha": 89.93, "beta": 91.28, "gamma": 98.35}, "sites": [["C", "1a", 0, 0, 0], ["C", "1a", 0.0161, 0.9267, 0.6021], ["C", "1a", 0.0297, 0.8234, 0.303], ["C", "1a", 0.0783, 0.7577, 0.0324], ["C", "1a", 0.1709, 0.5191, 0.4282], ["C", "1a", 0.1843, 0.962, 0.7652], ["C", "1a", 0.2054, 0.7776, 0.6332], ["C", "1a", 0.198, 0.6193, 0.9632], ["C", "1a", 0.2541, 0.9025, 0.3587], ["C", "1a", 0.2901, 0.7963, 0.7151], ["C", "1a", 0.3265, 0.7515, 0.4211], ["C", "1a", 0.3422, 0.613, 0.1459], ["C", "1a", 0.6299, 0.4917, 0.2527], ["C", "1a", 0.8743, 0.5909, 0.3098], ["C", "1a", 0.8947, 0.2829, 0.7953], ["C", "1a", 0.9099, 0.0918, 0.653], ["C", "1a", 0.9458, 0.4405, 0.373], ["C", "1a", 0.9908, 0.1153, 0.7362], ["H", "1a", 0.2026, 0.1207, 0.9867], ["H", "1a", 0.2284, 0.3973, 0.4755], ["H", "1a", 0.2484, 0.9751, 0.8291], ["H", "1a", 0.2888, 0.648, 0.5943], ["H", "1a", 0.373, 0.0839, 0.3531], ["H", "1a", 0.4374, 0.6798, 0.7401], ["H", "1a", 0.4639, 0.9336, 0.0903], ["H", "1a", 0.4291, 0.4415, 0.2861], ["H", "1a", 0.5048, 0.8142, 0.4632], ["H", "1a", 0.6796, 0.3297, 0.2212], ["H", "1a", 0.6695, 0.317, 0.7956], ["H", "1a", 0.779, 0.5201, 0.9162], ["H", "1a", 0.8266, 0.2587, 0.3789], ["H", "1a", 0.8747, 0.964, 0.9431], ["H", "1a", 0.8798, 0.6505, 0.0545], ["H", "1a", 0.9571, 0.2204, 0.0906], ["H", "1a", 0.9517, 0.9188, 0.5382], ["H", "1a", 0.9779, 0.9421, 0.254], ["O", "1a", 0.1911, 0.4127, 0.1483], ["O", "1a", 0.4597, 0.6119, 0.9579], ["O", "1a", 0.5814, 0.6724, 0.1933], ["O", "1a", 0.611, 0.388, 0.6593], ["O", "1a", 0.6656, 0.228, 0.5418], ["O", "1a", 0.8281, 0.1116, 0.0541], ["N", "1a", 0.0874, 0.3758, 0.8481], ["N", "1a", 0.2905, 0.8003, 0.0981], ["N", "1a", 0.7162, 0.2458, 0.6154], ["N", "1a", 0.9967, 0.512, 0.9081]], "relaxed_in": "r²SCAN+rVV10", "starting_structure": "a measured one from the Crystallography Open Database"}, "ground_state": {"method": "r²SCAN+rVV10", "program": "dft", "energy_above_hull_meV_per_atom": 301, "band_gap_eV": 1.74, "magnetic_order": "none"}, "notes_on_the_results": {"notes": ["The conduction bands are as low at the zone-boundary point k = (−0.5, 0.5, 0.5), to within 0.01 eV.", "Spin–orbit coupling doesn't change the gap in r²SCAN on this structure, and so is taken not to change HSE06's."]}, "run_times": {"this_property": ["HSE06 single point with band energies (46 atoms, 24 k-points, bands at 6 k-points): 62 s on 16 vCPUs (AMD EPYC).", "r²SCAN single point, 2 runs (46 atoms): 7 s (24 k-points) and 23 s (96 k-points) on 16 vCPUs (AMD EPYC).", "r²SCAN single point with band energies, 2 runs (46 atoms, 24 k-points): 14 s (bands at 23 k-points) and 23 s (bands at 68 k-points) on 16 vCPUs (AMD EPYC).", "r²SCAN+SOC single point with band energies (46 atoms, 24 k-points, with a search for the band edges over many further k-points): 89 s on 16 vCPUs (AMD EPYC).", "Together these used 58 vCPU-minutes.", "Of these, the runs added for a study of the band edges with spin–orbit coupling (methods run: r²SCAN, r²SCAN+SOC) used 42 vCPU-minutes.", "A calculation may also rest on runs that weren't added for it."]}}